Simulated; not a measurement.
{"formula": "Ba3Ga2SnO8", "space_group": "P-3m1", "property": "orbital make-up of the electronic states", "method": {"name": "r²SCAN, with Löwdin's projections of the states", "program": "our DFT code", "known_error": "In our tests on 61 crystals, our DFT code and VASP agreed within 0.05 eV on a centre and 1 point on a share nine times in ten, but another choice of orbitals often changes a share by 10 to 60% of itself, and typically moves a centre by 0.1 eV, or by 0.3 for an early metal's d and 0.7 for a metal's p."}, "notes": ["Our DFT code projects the states on free atoms' orbitals, made orthogonal by Löwdin's method, and our own script averages over energy, so counts and shares are approximate.", "A shell's centre is the mean energy of the middle 80% of its filled states, over all its element's atoms, and its marks are the means around their 10% and 90% points. Its count includes its share of the bonds, so a formally empty shell has one too.", "What a shell has below the lowest energy that is counted, as in the 2s bands of N, O and F, is left out, so its count can be short.", "Energies are from the valence-band top, and states are counted down to −12 eV, or −17 for Ba 5p, Ga 4s and Sn 5s. A shell may have gaps between its marks, so its centre is a mean and needn't be a level. Weight in a distant band can pull a mark far out, and the centre too.", "The shares of the highest filled and the lowest empty state are means over any states that are degenerate with them. Those within 0.3 eV can differ, since a flatter band nearby can outweigh that state.", "The empty d shell of Ba is projected on for the shares, and not for the counts.", "The d shell of Ba is wide enough to take in part of the neighbours' states, so its weight in the filled states can be too high.", "These states are calculated without spin–orbit coupling, which would split Ba 5p and Sn 5p.", "The remaining notes are on the crystal's structure and ground state.", "The gap in r²SCAN is typically 20 to 30% too narrow, by our tests."], "caution": "Some of these results are doubtful; see the notes after them.", "structure": {"cell": {"a": 5.79, "c": 7.445}, "sites": [["Ba", "1a", 0, 0, 0], ["Ba", "2d", "1/3", "2/3", 0.3334], ["Ga", "2d", "1/3", "2/3", 0.7732], ["Sn", "1b", 0, 0, 0.5], ["O", "2d", "1/3", "2/3", 0.0101], ["O", "6i", 0.1638, 0.8362, 0.6682]], "relaxed_in": "r²SCAN", "starting_structure": "a calculated one from the Alexandria database"}, "values": {"filled_shells": {"Ba 5p": {"electrons_per_atom": 5.9, "centre_eV": -10.72, "lower_mark_eV": -11.2, "upper_mark_eV": -9.6}, "Ga 4s": {"electrons_per_atom": 0.5, "centre_eV": -5.53, "lower_mark_eV": -8.3, "upper_mark_eV": -2.5}, "Ga 4p": {"electrons_per_atom": 0.8, "centre_eV": -3.18, "lower_mark_eV": -7.6, "upper_mark_eV": -1.3}, "Sn 5s": {"electrons_per_atom": 0.6, "centre_eV": -7.09, "lower_mark_eV": -8.5, "upper_mark_eV": -4.5}, "Sn 5p": {"electrons_per_atom": 0.9, "centre_eV": -4.38, "lower_mark_eV": -6.6, "upper_mark_eV": -2.0}, "O 2p": {"electrons_per_atom": 5.2, "centre_eV": -1.86, "lower_mark_eV": -4.9, "upper_mark_eV": -0.5}}, "shares_within_0.3_eV_of_the_valence_band_top_percent": {"O 2p": 92, "Ba 5d": 4, "Ga 4p": 1, "the rest": 2}, "shares_within_0.3_eV_of_the_conduction_band_bottom_percent": {"Sn 5s": 22, "O 2p": 16, "Ga 4s": 16, "Ba 5d": 1, "Ga 4p": 1, "the rest": 43}, "shares_of_the_highest_filled_state_percent": {"O 2p": 95, "Ba 5d": 3, "Ga 4p": 1, "the rest": 2}, "shares_of_the_lowest_empty_state_percent": {"Sn 5s": 22, "Ga 4s": 16, "O 2p": 13, "Ba 5d": 1, "the rest": 48}}, "ground_state": {"method": "r²SCAN", "program": "our DFT code", "energy_above_hull_meV_per_atom": 66, "magnetic_order": "none"}, "notes_on_the_results": {"notes": ["The highest energy at which Ba 5p holds most of the states is −10.23 eV, and the next band begins 2.10 eV above that.", "The rest of the states lies in shells that aren't named, such as most elements' outer s, or in no orbital, as between the atoms. At the conduction-band bottom it is so large that the named shells are a poor description. Most metals' empty p shells aren't projected on, so their neighbours' counts and shares take in part of that weight."]}, "run_times": {"this_property": ["Our DFT code, r²SCAN single point with density of states, 2 runs (14 atoms, 100 k-points, 968-point k-mesh for the density of states): 16 s each on 16 vCPUs (AMD EPYC).", "Of these, the runs added for the analysis of the shells (methods run: r²SCAN) used 4.3 vCPU-minutes.", "Of these, the runs added for the analysis of the band edges (methods run: r²SCAN) used 4.3 vCPU-minutes.", "A calculation may also rest on runs that weren't added for it."]}}